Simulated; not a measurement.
{"formula": "C17H12N2O4", "space_group": "P-1", "property": "spin–orbit splittings at the band edges", "method": {"name": "r²SCAN with spin–orbit coupling", "program": "dft", "known_error": "In our tests on 11 semiconductors with no atom heavier than tellurium, r²SCAN's split-off energies were typically 5% under the measured ones (in Carrier and Wei, arXiv:cond-mat/0403409), while its gaps are usually too narrow, and its spin splittings have had only one test against measurement (Sakano et al., arXiv:1205.3005)."}, "notes": ["The bands, and so the gap, were made self-consistent with spin–orbit coupling, with no atom moved.", "The crystal has an inversion, which with time reversal keeps every level twofold, so no band's spins are split.", "Coordinates of k are in the reciprocal axes of the conventional cell.", "The remaining notes are on the crystal's structure and ground state.", "In a crystal of molecules, the gap in r²SCAN+rVV10 was typically 35 to 45% narrower than by G₀W₀ in our tests."], "values": {"r²SCAN_gap_without_the_coupling_eV": 2.01, "r²SCAN_gap_with_the_coupling_eV": 2.01, "valence_top_at": "zone-boundary point k = (0, 0, 0.5)", "conduction_bottom_at": "zone-boundary point k = (−0.5, 0.5, 0.5)", "valence_spin_splitting_meV": 0, "valence_spin_splitting_coefficient_α_eV_Å": 0, "conduction_spin_splitting_meV": 0, "conduction_spin_splitting_coefficient_α_eV_Å": 0}, "structure": {"cell": {"a": 7.549, "b": 8.032, "c": 12.155, "alpha": 95.17, "beta": 104.26, "gamma": 103.63}, "sites": [["C", "2i", 0.0148, 0.236, 0.0149], ["C", "2i", 0.0292, 0.1718, 0.8218], ["C", "2i", 0.0676, 0.7789, 0.1028], ["C", "2i", 0.1889, 0.2029, 0.0582], ["C", "2i", 0.2043, 0.139, 0.8641], ["C", "2i", 0.2357, 0.884, 0.5627], ["C", "2i", 0.2326, 0.4112, 0.5825], ["C", "2i", 0.2636, 0.7663, 0.1549], ["C", "2i", 0.2726, 0.4758, 0.6969], ["C", "2i", 0.2844, 0.155, 0.9819], ["C", "2i", 0.3227, 0.2625, 0.4251], ["C", "2i", 0.3591, 0.3357, 0.5412], ["C", "2i", 0.3781, 0.8093, 0.5242], ["C", "2i", 0.4344, 0.6049, 0.2647], ["C", "2i", 0.4412, 0.467, 0.7747], ["C", "2i", 0.4521, 0.1898, 0.393], ["C", "2i", 0.4686, 0.6727, 0.3817], ["H", "2i", 0.0348, 0.8406, 0.2698], ["H", "2i", 0.1025, 0.4163, 0.522], ["H", "2i", 0.1205, 0.8884, 0.4897], ["H", "2i", 0.1774, 0.8058, 0.6213], ["H", "2i", 0.1749, 0.5328, 0.7288], ["H", "2i", 0.1929, 0.2651, 0.3633], ["H", "2i", 0.2472, 0.2164, 0.1501], ["H", "2i", 0.2802, 0.1016, 0.8055], ["H", "2i", 0.3035, 0.0143, 0.6111], ["H", "2i", 0.4213, 0.1304, 0.0146], ["H", "2i", 0.429, 0.1302, 0.3052], ["H", "2i", 0.4715, 0.5142, 0.8655], ["O", "2i", 0.028, 0.7289, 0.804], ["O", "2i", 0.2236, 0.6593, 0.9434], ["O", "2i", 0.2646, 0.6115, 0.1887], ["O", "2i", 0.402, 0.8874, 0.1731], ["N", "2i", 0.085, 0.7137, 0.9051], ["N", "2i", 0.3397, 0.7438, 0.4148]], "relaxed_in": "r²SCAN+rVV10", "starting_structure": "a measured one from the Crystallography Open Database"}, "ground_state": {"method": "r²SCAN+rVV10", "program": "dft", "energy_above_hull_meV_per_atom": 322, "magnetic_order": "none"}, "notes_on_the_results": {"notes": ["Without the coupling, neither edge is a threefold level that lies clear of the other bands, so no split-off energy is given.", "The remaining notes are on the crystal's structure and ground state.", "Its volume ends 5% smaller than in the measured structure from which it began. The calculation leaves out thermal and zero-point expansion."]}, "run_times": {"this_property": ["r²SCAN single point, 2 runs (70 atoms): 16 s (18 k-points) and 34 s (75 k-points) on 16 vCPUs (Intel Xeon).", "r²SCAN single point with band energies, 2 runs (70 atoms, 18 k-points): 37 s (bands at 59 k-points) and 82 s (bands at 96 k-points) on 16 vCPUs (Intel Xeon).", "r²SCAN+SOC single point with band energies (70 atoms, 18 k-points, with a search for the band edges over many further k-points): 49 s on 16 vCPUs (Intel Xeon).", "Together these used 58 vCPU-minutes."]}}